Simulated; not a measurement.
{"formula": "Mg8Ir2Cu", "space_group": "C2/m", "property": "Bader charges", "method": {"name": "r²SCAN, with Bader's analysis of the density", "program": "our DFT code", "known_error": "In our tests on over 100 crystals, our DFT code's and VASP's mean charges of an element differed by 0.01 e in the median, and by about 0.3 e at most, in perchlorates, where our DFT code's match a calculation with all the electrons."}, "notes": ["Sites are numbered by element in the order of the structure's list, and are given only where an element's atoms differ by 0.05 e or more.", "A Bader charge is not an oxidation state: in a salt it's usually smaller, and in an alloy it also counts how the atoms share the space.", "Our own script averages the atoms' charges, and gives any maximum of the density on a bond between two like atoms of a non-metal or metalloid to those atoms.", "Electrons between the atoms, as in an electride, count as an atom's unless the density has a maximum there.", "The values leave out spin–orbit coupling."], "structure": {"cell": {"a": 14.52, "b": 4.467, "c": 6.542, "beta": 112.86}, "sites": [["Mg", "4i", 0.1221, 0, 0.4361], ["Mg", "4i", 0.1678, 0, 0.913], ["Mg", "4i", 0.3262, 0, 0.7694], ["Mg", "4i", 0.4754, 0, 0.2622], ["Ir", "4i", 0.3048, 0, 0.3372], ["Cu", "2a", 0, 0, 0]], "relaxed_in": "r²SCAN", "starting_structure": "a calculated one from the Alexandria database"}, "values": {"mean_charges_e": {"Mg": 1.47, "Ir": -4.42, "Cu": -2.95}, "charges_of_unlike_sites_e": {"Mg1": 1.49, "Mg2": 1.49, "Mg3": 1.49, "Mg4": 1.42}, "mean_basin_volumes_Å3": {"Mg": 6.9, "Ir": 49.5, "Cu": 41.2}}, "ground_state": {"method": "r²SCAN", "program": "our DFT code", "energy_above_hull_meV_per_atom": 71, "magnetic_order": "none"}, "run_times": {"this_property": ["Our DFT code, r²SCAN single point with Bader charges (11 atoms, 480 k-points): 15 s on 16 vCPUs (AMD EPYC)."]}}